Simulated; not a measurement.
{"formula": "GdNiGe", "space_group": "Pnma", "property": "magnetic ground state among collinear orders", "method": {"name": "r²SCAN", "program": "dft", "known_error": "On compounds whose moments are Gd's in our tests, it told rightly whether a magnet has a net moment or is an antiferromagnet in 74 of 88, and gave a net moment to 14 of the 68 antiferromagnets. Its competing phases and elements may have used one too. Put on one zero, their energies agreed within 0.13 meV per atom in nine of ten, but about one magnetic run in fifty ended in another state."}, "notes": ["The moments are spins alone, and a site's is that within a sphere whose radius is about 0.4 of its atom's shortest bond.", "r²SCAN can choose the wrong magnetic order in a metal."], "caution": "Some of these results are doubtful; see the notes after them.", "structure": {"cell": {"a": 7.025, "b": 4.244, "c": 7.247}, "sites": [["Gd", "4c", 0.0097, 0.25, 0.206], ["Ni", "4c", 0.3088, 0.25, 0.9178], ["Ge", "4c", 0.1954, 0.25, 0.5886]], "relaxed_in": "r²SCAN", "starting_structure": "a calculated one from the Open Quantum Materials Database"}, "values": {"magnetic_order": "antiferromagnetic", "kind_of_order_is_decided_in_this_method": true, "net_moment_μB_per_formula_unit": 0.0, "site_moments_μB": {"Gd": [7.07, -7.07], "Ni": [0.07, -0.07]}, "list_of_orders": [{"order": "the ground state's order (spins opposed in none of the Gd–Gd pairs at 3.57 Å, half at 3.66 Å and all at 7.23 Å)", "energy_meV_per_magnetic_atom": -6.6}, {"order": "spins opposed in none of the Gd–Gd pairs at 3.57 Å, half at 3.66 Å and none at 7.23 Å", "energy_meV_per_magnetic_atom": -5.4}, {"order": "spins opposed in half of the Gd–Gd pairs at 3.57 Å, half at 3.66 Å and all at 7.23 Å", "energy_meV_per_magnetic_atom": -5.3}, {"order": "spins opposed in half of the Gd–Gd pairs at 3.57 Å, none at 3.66 Å and all at 7.23 Å", "energy_meV_per_magnetic_atom": -4.7}, {"order": "spins opposed in all of the Gd–Gd pairs at 3.57 Å, none at 3.66 Å and none at 7.23 Å", "energy_meV_per_magnetic_atom": -0.6}, {"order": "parallel spins", "energy_meV_per_magnetic_atom": 0}]}, "ground_state": {"method": "r²SCAN", "program": "dft", "energy_above_hull_meV_per_atom": 0}, "notes_on_the_results": {"notes": ["By their coarse meshes of k-points, the list's energies can be several meV off.", "Learned potentials relaxed some other structures of this formula and put them higher, and DFT didn't calculate them, so one may still be lower.", "Spins are parallel out to 3.57 Å, and opposed in half of the Gd–Gd pairs at 3.67 Å and in all at 4.24 Å. The spins form alternating (011) layers, 3.7 Å apart.", "This is the lowest state found from 13 collinear starts. The list's distances and energies, per Gd, are from rougher runs with fewer k-points, on the structure relaxed from parallel spins. With the two compared states relaxed and with the full k-points, this state lies 6.8 meV per Gd below parallel spins. The list leaves out further states, from −3.8 up."]}}